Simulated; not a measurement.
{"step": "Ti(NH)Br* → TiNBr* + H*", "face": "TiN(100)", "about": "Part of a network of reactions for the thermal atomic layer deposition of TiN on itself. The slab was cut from the crystal at rev-vdW-DF2's lattice (a = 4.230 Å), and is 6.4 Å thick, with its lowest 50% of atoms held and N and Ti outermost. In rev-vdW-DF2 it had the lowest surface energy of 6 endings with the film's own formula, of 6 low-index faces that aren't polar, each in its smallest cell. In rev-vdW-DF2's tests of this slab with Cl, CO and an adatom, a finer k-mesh than the energies' moved an energy of adsorption by up to 0.03 eV (1.4%), a wider cell (where the site was the same) by 0.010 eV (0.5%), and more held layers by 0.12 eV (6.2%), where the percentages are of those energies' mean size. Its low work function can bring the program's warning of density in the vacuum, but 7.5 Å more vacuum moved the energies of NH₃, NH₂ and Br by under 0.001 eV (0.1% of their binding). Vibrations are taken on a rigid slab, so by the reduced mass the stretch of a bond to one of its N, other than H's, can be a quarter or more too low.", "method": "Plane-wave PAW DFT in our DFT code. rev-vdW-DF2 made the structures and vibrations, from starts that learned potentials proposed, and r²SCAN+rVV10, optB88-vdW and RPBE are single points on those structures. optB88-vdW is close kin to rev-vdW-DF2, so their agreement shows little, and RPBE has no dispersion, so it binds large fragments too weakly. A star marks what is adsorbed. Each fragment is alone in its cell on a clean face, where a film that grows is crowded and rough. Energies are electronic, with no zero-point energy unless they say so. The slab is Ti48N48, with its lowest 48 atoms held, in a cell of 1.07 nm² by 22.5 Å, with a dipole correction. Its k-mesh is 2×2 shifted for structures and 3×3 for energies, which are extrapolated from a Gaussian smearing of 0.2 eV. Each energy had a search for lower electronic states. rev-vdW-DF2's also tested for a magnet, and the other methods have spin only where it found one. Wavenumbers are with the slab held still, so by the reduced mass the stretch of a bond to one of its atoms is too low, by up to about half where that atom is much the lighter. Reactants and products are each at their lowest found, and apart, from runs that aren't among those timed here. Atoms count as bonded within 1.22 times the sum of their covalent radii plus 0.1 Å, and hollows of different stacking aren't told apart.", "search": "The learned potential PET-MAD began 18 scans and 40 guesses with the bonds half made, and refined the lowest, which it also tried at 24 other places. Another learned potential climbed from 32 copies of the lowest tops. DFT tried 2 of the lowest paths, and a lower one may exist. Moves between sites and conformers are taken to be faster than the step. One calculator jumped between all these structures, which is the likely cause of any warning on its trajectory's energy.", "known_errors": ["Against 15 barriers of small molecules on Ru, Rh, Ir and NiAl, derived from measurements (three are those of functionals that match molecular beams, one of them RPBE), the mean absolute error was 0.41 eV (46% of the mean size) in rev-vdW-DF2, 0.50 (55%) in r²SCAN+rVV10, 0.35 (39%) in optB88-vdW and 0.16 (18%) in RPBE. On average rev-vdW-DF2 put the 7 from the gas 0.56 eV (77%) too low, the 5 splittings on the surface 0.29 eV (31%) too low and the 3 recombinations 0.28 eV (22%) too high. In rev-vdW-DF2, 29 differences between them of over 0.2 eV (0.87 on average) were 58% off, and 86% had the right sign. So rev-vdW-DF2 missed our pass mark (0.2 eV and 25%, with differences under 50% off and 85% right in sign). RPBE met it. Trends between faces are barely tested. No measured case had a halogen, a precursor or a large ligand, or was on Mo or a silicide.", "In all 26 whole reactions that were checked against tabulated enthalpies (of metal halides, carbonyls and RuO₄), all four methods put the way from the gaseous precursor to the film too far uphill, by a mean 1.6 to 1.9 eV a molecule (47% to 57% of the mean size). Their spread doesn't show this error, and how it's shared among the steps is unknown.", "A random 162 steps were searched again on PET-MAD alone, about three times as hard and from another seed. In rev-vdW-DF2 its top was over 0.1 eV lower (about 14% of a typical barrier) in 24, and that much higher in 11. Only 10 of the lower ones were converged saddles that lead to the products, and those were at most 0.5 eV lower.", "As a test of the program alone, VASP made r²SCAN+rVV10 single points on the same structures for 1099 steps of smaller fragments without spin. Its barriers differed from our DFT code's by a mean 0.004 eV (0.6% of their mean size), and by at most 0.03."], "outcome": "The top is a saddle that was converged on DFT's forces, with a negative curvature along its mode. DFT relaxations from its two sides gave the structures before and after it. Those could stop at 0.05 eV/Å, so either may be a shelf and no true minimum.", "top_above_the_reactants_eV": {"rev-vdW-DF2": 0.93, "r²SCAN+rVV10": 0.97, "optB88-vdW": 0.95, "RPBE": 0.97, "range": "0.04 eV, 4% of their mean size (0.04 eV without RPBE)"}, "reaction_energy_eV": {"rev-vdW-DF2": 0.98, "r²SCAN+rVV10": 0.78, "optB88-vdW": 0.87, "RPBE": 0.86, "range": "0.20 eV, 23% of their mean size (0.20 eV without RPBE)", "signs": "agree"}, "rates": {"about": "By transition-state theory, at kT/h over the highest in free energy of the top and the two sides, with no tunnelling, diffusion or count of equivalent paths. Where two fragments meet, a constant is per site, and is to be multiplied by both coverages. The adsorbate's atoms vibrate harmonically on a rigid slab, with imaginary modes and those under 50 cm⁻¹ raised to that, which understates the entropy of what is loosely bound.", "°C": [200, 300, 400], "forward": {"rev-vdW-DF2_zero_point_change_to_the_top_eV": -0.1, "rev-vdW-DF2_prefactor_over_the_top_at_300_°C_per_s": "2.5e+12", "log10_rate_constant_per_s": {"rev-vdW-DF2": [3.6, 5.1, 6.2], "r²SCAN+rVV10": [3.2, 4.8, 5.9], "optB88-vdW": [3.3, 4.9, 6.0], "RPBE": [3.1, 4.8, 5.9], "range": [0.5, 0.3, 0.3], "range_without_RPBE": [0.4, 0.3, 0.3]}}, "backward": {"rev-vdW-DF2_zero_point_change_to_the_top_eV": 0.0, "rev-vdW-DF2_prefactor_over_the_top_at_300_°C_per_s": "3.5e+12", "log10_rate_constant_per_s": {"rev-vdW-DF2": [13.0, 12.9, 12.9], "r²SCAN+rVV10": [10.5, 10.9, 11.1], "optB88-vdW": [11.6, 11.8, 11.9], "RPBE": [11.3, 11.5, 11.7], "range": [2.5, 2.0, 1.8], "range_without_RPBE": [2.5, 2.0, 1.8]}}}, "in_rev-vdW-DF2": {"apart": {"Ti(NH)Br*": "Ti to 1 N and 4 Ti; Br to 1 Ti; N to 1 Ti", "TiNBr*": "Ti to 1 N and 4 Ti; Br to 1 Ti; N to 1 Ti", "H*": "H to 1 Ti"}, "along_the_path": {"before": {"eV_against_the_top_on_the_structures_mesh": -0.95, "parting_N3–H4_Å": 1.02, "bonded": "Ti to 1 N and 4 Ti; Br to 1 Ti; N to 1 Ti"}, "top": {"eV_against_the_top_on_the_structures_mesh": 0.0, "parting_N3–H4_Å": 1.44, "bonded": "Ti to 1 N and 4 Ti; Br to 1 Ti; N to 1 Ti"}, "after": {"eV_against_the_top_on_the_structures_mesh": -1.16, "parting_N3–H4_Å": 2.77, "bonded": "Ti to 1 N and 4 Ti; Br to 1 Ti; N to 1 Ti; H to 1 Ti"}}, "at_the_top": {"bonds_to_the_slab_Å": {"Ti1–N(s)": [1.93], "Ti1–Ti(s)": [2.82, 2.89, 3.02, 3.1], "Br2–Ti(s)": [2.86], "N3–Ti(s)": [1.95]}, "own_bonds_Å": {"Ti1–Br2": 2.52, "Ti1–N3": 1.79, "Ti1–H4": 1.76}, "bader_charge_e": -0.56, "bader_charges_e": {"Ti1": 1.4, "Br2": -0.68, "N3": -1.15, "H4": -0.13}, "work_function_eV": {"clean": 3.17, "with_it": 4.13}, "d_band_centre_of_the_bonded_atoms_when_clean_eV": 0.79, "largest_move_of_a_slab_atom_Å": 0.32, "wavenumbers_cm-1": "1209i 43 75 119 131 231 247 349 502 772 791 1641", "structure_Å": "Ti1 0.00 0.00 1.93; Br2 0.72 -2.27 2.78; N3 -0.45 1.73 2.05; H4 -1.56 0.82 1.89; Ti(s) -0.29 2.17 0.16; Ti(s) 2.28 0.45 -0.12; Ti(s) -2.04 -0.43 -0.07; Ti(s) 0.57 -2.18 -0.07; N(s) 0.14 -0.02 0.01"}}, "notes": ["In rev-vdW-DF2 the top lies below the reactants or the products, so the barrier is only the rise to the higher of those."], "run_times": ["a search for a fragment's poses with the learned potential PET-MAD (100 atoms): 329 s on 16 vCPUs (AMD EPYC).", "a search for a step's saddles with the learned potential PET-MAD (100 atoms): 894 s on 16 vCPUs (Intel Xeon).", "rev-vdW-DF2 search for a saddle and its ends in our DFT code, with the learned potential PET-MAD choosing the steps (100 atoms): 501 s on 16 vCPUs (AMD EPYC).", "rev-vdW-DF2 relaxation of a slab in our DFT code (96 atoms): 72 s on 16 vCPUs (Intel Xeon).", "rev-vdW-DF2 single point on a slab in our DFT code, with a search for lower electronic states, 3 runs (96 to 100 atoms): 50 to 317 s each on 16 vCPUs (AMD EPYC, Intel Xeon).", "r²SCAN+rVV10 single point on a slab in our DFT code, with a search for lower electronic states, 2 runs (96 to 100 atoms): 131 to 712 s each on 16 vCPUs (AMD EPYC, Intel Xeon).", "optB88-vdW single point on a slab in our DFT code, with a search for lower electronic states, 2 runs (96 to 100 atoms): 105 to 106 s each on 16 vCPUs (Intel Xeon).", "RPBE single point on a slab in our DFT code, with a search for lower electronic states, 2 runs (96 to 100 atoms): 42 to 47 s each on 16 vCPUs (AMD EPYC, Intel Xeon).", "searches for saddles and their ends with a learned potential, and not DFT (100 atoms): 19 s on one shared H100.", "rev-vdW-DF2 force constants of an adsorbate by finite differences in our DFT code (100 atoms): 1,015 s on 16 vCPUs (Intel Xeon)."]}